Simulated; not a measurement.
{"formula": "Hf2ZrNiPd3As4", "space_group": "Pm", "property": "relaxed structure and formation energy", "method": {"name": "r²SCAN", "program": "dft", "known_error": "On compounds other than oxides and halides in our tests, it missed measured formation enthalpies by 0.06 eV per atom and volumes by 1.6% on average. Its competing phases and elements may have used any of our builds. Put on one zero, their energies agreed within 0.13 meV per atom in nine of ten, but about one magnetic run in fifty ended in another state."}, "notes": ["A learned potential took the relaxation's first steps, and DFT finished it. No distortion of lower symmetry was looked for, except any that an order of spins or orbitals brings, so the crystal may be unstable against one.", "The values with spin–orbit coupling rest on a further run, with no atom moved. All the others leave it out.", "The hull is built from a list of measured and predicted phases of these elements, in the same method. Most of those were relaxed by a learned potential and then loosely by DFT, which in a few left the potential's cell as it was.", "In our tests the cohesive energies of 22 transition metals missed by 0.4 eV per atom on average, and a compound carries its elements' errors in proportion.", "The states at the Fermi level are averaged over about 0.1 eV.", "A label such as Hf1 counts that element's sites, in the structure's order.", "The formation energy is relative to hcp Hf, ω-Zr (lower in r²SCAN than its usual form), ferromagnetic fcc Ni, fcc Pd (ferromagnetic in r²SCAN, unlike the real metal; the moments lower that metal by about 10 meV per Pd atom) and black As (not its usual form).", "Our list of phases has no other structure of this formula, so none was compared."], "structure": {"cell": {"a": 6.527, "b": 3.887, "c": 7.565, "beta": 90.54}, "sites": [["Hf", "1a", 0, 0, 0], ["Hf", "1a", 0.4983, 0, 0.1425], ["Zr", "1b", 0.5708, 0.5, 0.5148], ["Ni", "1a", 0.89, 0, 0.373], ["Pd", "1a", 0.4119, 0, 0.7659], ["Pd", "1b", 0.179, 0.5, 0.2669], ["Pd", "1b", 0.687, 0.5, 0.8895], ["As", "1a", 0.2739, 0, 0.4554], ["As", "1a", 0.8241, 0, 0.682], ["As", "1b", 0.2739, 0.5, 0.9424], ["As", "1b", 0.7899, 0.5, 0.2114]], "relaxed_in": "r²SCAN", "before_relaxation": {"source": "a calculated one from the Open Quantum Materials Database", "space_group": "Pm", "cell": {"a": 6.547, "b": 3.911, "c": 7.632, "beta": 90.54}, "sites": [["Hf", "1a", 0, 0, 0], ["Hf", "1a", 0.4981, 0, 0.1399], ["Zr", "1b", 0.5722, 0.5, 0.512], ["Ni", "1a", 0.8914, 0, 0.372], ["Pd", "1a", 0.4102, 0, 0.7633], ["Pd", "1b", 0.1816, 0.5, 0.2635], ["Pd", "1b", 0.6867, 0.5, 0.8868], ["As", "1a", 0.2739, 0, 0.4539], ["As", "1a", 0.8274, 0, 0.6808], ["As", "1b", 0.2737, 0.5, 0.9389], ["As", "1b", 0.7901, 0.5, 0.2086]]}}, "values": {"formation_energy_eV_per_atom": -0.844, "energy_above_hull_meV_per_atom": 25, "cohesive_energy_eV_per_atom": 5.1, "band_gap_eV": 0.0, "states_at_fermi_level_per_eV_per_atom": 0.1, "unenhanced_sommerfeld_coefficient_mJ_per_K2_per_mol_of_atoms": 0.23, "density_g_per_cm3": 9.74, "volume_Å3_per_atom": 17.44, "magnetic_order": "none", "formation_energy_with_spin_orbit_eV_per_atom": -0.841, "band_gap_with_spin_orbit_eV": 0.0, "states_at_fermi_level_with_spin_orbit_per_eV_per_atom": 0.1, "dimensions_of_bonding": 3, "is_polar": true, "nearest_neighbours_Å": {"Ni–As": 2.38, "Pd–As": 2.49, "Hf–As": 2.66, "Zr–As": 2.72}, "neighbours": {"Hf1": "5 As (1 at 2.66, 2 at 2.68 and 2 at 2.87 Å), 1 Ni at 2.92 Å, 5 Pd (2 at 2.94, 2 at 3.03 and 1 at 3.23 Å) and 2 Hf at 3.42 and 3.46 Å", "Hf2": "5 As (2 at 2.77, 1 at 2.80 and 2 at 2.86 Å), 5 Pd (1 at 2.90, 2 at 3.00 and 2 at 3.01 Å), 1 Ni at 3.08 Å, 2 Hf at 3.42 and 3.46 Å and 2 Zr at 3.45 Å", "Zr": "5 As (1 at 2.72, 2 at 2.78 and 2 at 2.84 Å), 4 Pd (2 at 2.91, 1 at 2.93 and 1 at 3.16 Å), 2 Ni at 3.05 Å and 2 Hf at 3.45 Å [1 more As at 3.79 Å]", "Ni": "4 As (3 at 2.38 and 1 at 2.58 Å), 2 Pd at 2.83 Å, 2 Hf at 2.92 and 3.08 Å and 2 Zr at 3.05 Å [NiAs₄ tetrahedron, angles 87 to 117°]", "Pd1": "4 As (1 at 2.51, 2 at 2.53 and 1 at 2.77 Å), 2 Pd at 2.80 Å, 2 Hf at 2.90 and 3.23 Å and 2 Zr at 2.91 Å [PdAs₄ tetrahedron, uneven bonds, angles 97 to 118°]", "Pd2": "4 As (2 at 2.49, 1 at 2.54 and 1 at 2.57 Å), 2 Ni at 2.83 Å, 4 Hf (2 at 3.01 and 2 at 3.03 Å) and 1 Zr at 3.16 Å [PdAs₄ tetrahedron, angles 95 to 120°]", "Pd3": "4 As (1 at 2.52, 2 at 2.66 and 1 at 2.73 Å), 2 Pd at 2.80 Å, 1 Zr at 2.93 Å and 4 Hf (2 at 2.94 and 2 at 3.00 Å) [PdAs₄ tetrahedron, angles 94 to 119°]", "As1": "3 Pd (2 at 2.49 and 1 at 2.51 Å), 1 Ni at 2.58 Å, 2 Zr at 2.78 Å and 1 Hf at 2.80 Å", "As2": "1 Ni at 2.38 Å, 1 Hf at 2.66 Å, 3 Pd (2 at 2.66 and 1 at 2.77 Å) and 2 Zr at 2.84 Å", "As3": "4 Pd (2 at 2.53, 1 at 2.54 and 1 at 2.73 Å) and 4 Hf (2 at 2.68 and 2 at 2.86 Å)", "As4": "2 Ni at 2.38 Å, 2 Pd at 2.52 and 2.57 Å, 1 Zr at 2.72 Å and 4 Hf (2 at 2.77 and 2 at 2.87 Å)"}, "shortest_distances_of_other_pairs_Å": {"Zr–Zr": 3.89, "Ni–Ni": 3.89}, "lowest_mixture_of_other_formulas": [{"formula": "Hf3Pd4As4", "space_group": "Pm", "share_of_atoms": 0.651, "formation_energy_eV_per_atom": -0.847, "structure_is_from": "OQMD"}, {"formula": "Zr2Ni3As3", "space_group": "Pnma", "share_of_atoms": 0.242, "formation_energy_eV_per_atom": -0.861, "structure_is_from": "OQMD"}, {"formula": "Zr3Pd4As4", "space_group": "Pm", "share_of_atoms": 0.064, "formation_energy_eV_per_atom": -0.934, "structure_is_from": "OQMD"}, {"formula": "ZrAs", "space_group": "P6_3/mmc", "share_of_atoms": 0.026, "formation_energy_eV_per_atom": -1.332, "structure_is_from": "the Materials Project"}, {"formula": "HfPd3", "space_group": "P6_3/mmc", "share_of_atoms": 0.017, "formation_energy_eV_per_atom": -0.881, "structure_is_from": "the Materials Project"}], "energy_above_that_mixture_meV_per_atom": 25}, "notes_on_the_results": {"notes": ["Through its 5 As, Hf1 shares edges with 4 Hf, 1 Ni and 5 Pd, and corners with 4 Hf (Hf–As–Hf 135 to 138°), 4 Zr, 3 Ni and 5 Pd. Through its 5 As, Hf2 shares edges with 4 Hf, 2 Zr, 1 Ni and 5 Pd, and corners with 4 Hf (Hf–As–Hf 135 to 138°), 3 Ni and 5 Pd. Through its 5 As, Zr shares edges with 2 Hf, 2 Zr, 2 Ni and 4 Pd, and corners with 4 Hf, 2 Ni and 6 Pd. Through its 4 As, Ni shares edges with 2 Hf, 2 Zr and 2 Pd, and corners with 6 Hf, 2 Zr, 2 Ni (Ni–As–Ni 109°) and 6 Pd. Through its 4 As, Pd1 shares edges with 2 Hf, 2 Zr and 2 Pd, and corners with 6 Hf, 2 Ni and 6 Pd (Pd–As–Pd 100 to 129°). Through its 4 As, Pd2 shares edges with 4 Hf, 1 Zr and 2 Ni, and corners with 2 Hf, 3 Zr and 8 Pd (Pd–As–Pd 103 to 129°). Through its 4 As, Pd3 shares edges with 4 Hf, 1 Zr and 2 Pd, and corners with 2 Hf, 3 Zr, 4 Ni and 4 Pd (Pd–As–Pd 94 to 114°).", "No lower state came from starting with parallel or opposed spins.", "It has no gap, as the valence and conduction bands overlap, by at least 0.23 eV.", "With spin–orbit coupling it has no gap, as the valence and conduction bands overlap by at least 0.22 eV. Without it there is none, as they overlap by at least 0.23 eV. The two overlaps come from different k-points, so a change in them needn't all be the coupling's."]}, "run_times": {"relaxation_and_ground_state": ["The learned potential PET-OMat, first guess at the structure, which DFT may not use (11 atoms): 8 s on 4 vCPUs (Intel Xeon).", "r²SCAN single point, 5 runs (11 atoms): from 23 s to 39 s (both of those: 192 k-points, light settings) on 4 vCPUs (Intel Xeon), summing to 2.9 min.", "r²SCAN single point, 8 runs: from 19 s (11 atoms, 168 k-points, spin-polarised, light settings) to 52 s (22 atoms, 96 k-points, spin-polarised, light settings) on 16 vCPUs, summing to 4.2 min.", "r²SCAN relaxation (11 atoms, 200 k-points, 6 steps): 31 s on 16 vCPUs (Intel Xeon).", "r²SCAN single point with band energies, 3 runs (11 atoms, 240 k-points): from 24 s (bands at 43 k-points) to 1.7 min (bands at 1,081 k-points) on 16 vCPUs (Intel Xeon), summing to 2.7 min.", "r²SCAN single point with band energies (11 atoms, 240 k-points, bands at 10 k-points): 32 s on 4 vCPUs (Intel Xeon).", "r²SCAN single point with density of states (11 atoms, 96 k-points, 768-point k-mesh for the density of states): 25 s on 16 vCPUs (Intel Xeon).", "r²SCAN+SOC single point with density of states (11 atoms, 96 k-points, 768-point k-mesh for the density of states): 79 s on 16 vCPUs (AMD EPYC).", "r²SCAN+SOC single point with band energies (11 atoms, 96 k-points, bands at 15 k-points): 49 s on 16 vCPUs (Intel Xeon).", "Together these used 2.9 vCPU-hours."]}}